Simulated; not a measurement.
{"formula": "Zn3TeO6", "space_group": "P2_1/c", "property": "orbital make-up of the electronic states", "method": {"name": "r²SCAN, with Löwdin's projections of the states", "program": "our DFT code", "known_error": "In our tests on 61 crystals, our DFT code and VASP agreed within 0.05 eV on a centre and 1 point on a share nine times in ten, but another choice of orbitals often changes a share by 10 to 60% of itself, and typically moves a centre by 0.1 eV, or by 0.3 for an early metal's d and 0.7 for a metal's p."}, "notes": ["Our DFT code projects the states on free atoms' orbitals, made orthogonal by Löwdin's method, and our own script averages over energy, so counts and shares are approximate.", "A shell's centre is the mean energy of the middle 80% of its filled states, over all its element's atoms, and its marks are the means around their 10% and 90% points. Its count includes its share of the bonds, so a formally empty shell has one too.", "What a shell has below the lowest energy that is counted, as in the 2s bands of N, O and F, is left out, so its count can be short.", "In our tests against measurement (in arXiv:1505.05245 and arXiv:2007.11150), r²SCAN put the d states of Zn and Cd 1.6 to 3.2 eV too high.", "Energies are from the valence-band top, and states are counted down to −12 eV, or −17 for Zn 3d and Te 5s. A shell may have gaps between its marks, so its centre is a mean and needn't be a level. Weight in a distant band can pull a mark far out, and the centre too.", "The shares of the highest filled and the lowest empty state are means over any states that are degenerate with them. Those within 0.3 eV can differ, since a flatter band nearby can outweigh that state.", "These states are calculated without spin–orbit coupling, which would split Te 5p.", "The remaining notes are on the crystal's structure and ground state.", "The gap of an oxide of Zn, Cd, In or tetravalent Sn in r²SCAN is often half the real one."], "caution": "Some of these results are doubtful; see the notes after them.", "values": {"filled_shells": {"Zn 3d": {"electrons_per_atom": 9.9, "centre_eV": -4.38, "lower_mark_eV": -5.4, "upper_mark_eV": -2.4}, "Te 5s": {"electrons_per_atom": 0.7, "centre_eV": -9.81, "lower_mark_eV": -10.1, "upper_mark_eV": -7.2}, "Te 5p": {"electrons_per_atom": 1.2, "centre_eV": -5.65, "lower_mark_eV": -6.8, "upper_mark_eV": -2.7}, "O 2p": {"electrons_per_atom": 5.2, "centre_eV": -2.79, "lower_mark_eV": -6.2, "upper_mark_eV": -0.5}}, "shares_within_0.3_eV_of_the_valence_band_top_percent": {"O 2p": 83, "Zn 3d": 15, "the rest": 2}, "shares_within_0.3_eV_of_the_conduction_band_bottom_percent": {"O 2p": 18, "Te 5s": 16, "the rest": 65}, "shares_of_the_highest_filled_state_percent": {"O 2p": 83, "Zn 3d": 15, "the rest": 2}, "shares_of_the_lowest_empty_state_percent": {"Te 5s": 16, "O 2p": 13, "the rest": 71}}, "structure": {"cell": {"a": 5.181, "b": 5.173, "c": 9.378, "beta": 122.98}, "sites": [["Zn", "2a", 0, 0, 0], ["Zn", "4e", 0.2324, 0.0283, 0.7347], ["Te", "2d", 0.5, 0, 0.5], ["O", "4e", 0.1513, 0.1006, 0.2757], ["O", "4e", 0.2309, 0.6756, 0.0498], ["O", "4e", 0.4277, 0.1953, 0.0904]], "relaxed_in": "r²SCAN", "starting_structure": "a guess, made by putting other elements into another crystal's structure, and relaxing or resizing it with learned potentials"}, "ground_state": {"method": "r²SCAN", "program": "our DFT code", "energy_above_hull_meV_per_atom": 54, "magnetic_order": "none"}, "notes_on_the_results": {"notes": ["The rest of the states lies in shells that aren't named, such as most elements' outer s, or in no orbital, as between the atoms. At the conduction-band bottom it is so large that the named shells are a poor description. Most metals' empty p shells aren't projected on, so their neighbours' counts and shares take in part of that weight.", "The remaining notes are on the crystal's structure and ground state.", "The crystal lies 54 meV per atom above another structure of this formula, one built by analogy with a form of Zn₂CoTeO₆, in space group C2/c.", "Another structure of this formula, a measured one (COD 2211529) in space group C2/c, lies 48 meV per atom below the crystal."]}, "run_times": {"this_property": ["Our DFT code, r²SCAN single point with density of states (20 atoms, 100 k-points, 847-point k-mesh for the density of states): 41 s on 16 vCPUs (Intel Xeon)."]}}